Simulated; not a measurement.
{"formula": "Co5FeS8", "space_group": "F-43m", "property": "refractive index and optical absorption", "method": {"name": "r²SCAN by independent particles, moved to HSE06's gap, without excitons, local fields, phonons or spin–orbit coupling", "program": "dft", "known_error": "We have no test on magnets, and in our tests on 54 other crystals with direct gaps over 1.2 eV, it missed the refractive index measured below the gap by 3% on average."}, "notes": ["HSE06 can open a false gap in a magnetic chalcogenide, pnictide or intermetallic compound of V, Cr, Fe, Co or Ni that is really a metal, or make a real gap far too wide: in one of our tests three times the measured one.", "The onsets share the error of HSE06's gap. In our tests on 44 magnetic insulators of 3d metals, HSE06 missed the measured gap, mostly an edge of absorption, by 0.7 eV on average, and was usually too wide.", "Coordinates of k are in the reciprocal axes of the conventional cell.", "The remaining notes are on the crystal's structure and ground state.", "r²SCAN's large moments can open a gap in a chalcogenide or pnictide of Fe, Co or Ni that is really a metal, as FeSe is, though a real gap may also be over twice as wide.", "r²SCAN can choose the wrong magnetic order, or give one to a crystal that really has none."], "caution": "Some of these results are doubtful; see the notes after them.", "structure": {"cell": {"a": 9.485}, "sites": [["Co", "4a", 0, 0, 0], ["Co", "16e", 0.625, 0.625, 0.625], ["Fe", "4c", 0.25, 0.25, 0.25], ["S", "16e", 0.3877, 0.3877, 0.3877], ["S", "16e", 0.863, 0.863, 0.863]], "relaxed_in": "r²SCAN", "starting_structure": "a calculated one from the Alexandria database"}, "values": {"refractive_index_at_long_wavelengths": 3.67, "electronic_permittivity": 13.4, "refractive_index_at_589_nm": 5.38, "abbe_number": null, "onset_of_direct_absorption_at_1_per_μm_eV": 1.98, "onset_above_band_gap_eV": 0.64, "onset_of_direct_absorption_at_10_per_μm_eV": 2.05, "direct_absorption_at_589_nm_per_μm": 18, "efficiency_of_an_ideal_solar_cell_0.5_μm_thick_by_direct_absorption_percent": 14.3}, "ground_state": {"method": "r²SCAN", "program": "dft", "energy_above_hull_meV_per_atom": 11, "magnetic_order": "ferrimagnetic", "kind_of_order_is_decided_in_this_method": false}, "notes_on_the_results": {"notes": ["Every transition is moved up by 1.64 eV, which makes the least direct gap 1.96 eV, as in HSE06. The band gap in HSE06 is 1.34 eV, and without a phonon or the flip of a spin nothing is absorbed between the two.", "The transition across r²SCAN's least direct gap, at a point near k = (0.51, 0.51, 0.01), is forbidden or nearly so: its Kane energy 2|p|²/m is under 0.01 eV. The first transition at that point whose mean Kane energy is 1 eV or more lies 2.49 eV higher. But absorption is strong just above that gap, so the transition across the least direct gap doesn't describe the edge.", "Some polarisation reaches 1 per μm at 1.97 eV, and at 2.05 eV all of them do, a spread of 0.09 eV.", "Up to 9 eV, the mean ε₂, smoothed, has peaks of 28 at 2.6 eV and 12 at 5.6 eV.", "Light of 589 nm lies above the direct gap, so the index there is the real part of a complex one, which we haven't tested and which can change fast with the wavelength. The mean index rises by 0.9872 from 656 to 486 nm, for an Abbe number of 4.4, which doesn't count, since the crystal absorbs at or near those wavelengths.", "Sunlight (AM1.5G) offers 35.0 mA/cm² above the band gap of 1.34 eV, of which a film 500 nm thick on a mirror, with no reflection at its front, absorbs 15.2 by direct transitions. With only the radiative loss of a perfect absorber with that gap, a film's efficiency would be 14.3%. That is as uncertain as the absorption near the edge.", "The shift exceeds the gap that it corrects, so the strength of the absorption near the edge is uncertain. Where that absorption is strong, the index is uncertain too, even at long wavelengths. In a magnet one shift for all transitions is crude, and those within an ion's own shell, which colour many such crystals, are missing. Its magnetic order, with its orbitals, has less symmetry than the given structure, and so adds to any difference between polarisations. Domains, or warmth, would average that part out.", "The order of its spins splits polarisations that the given structure makes alike, so the spread of the onsets is unsure, and the birefringence may owe something to that order.", "The remaining notes are on the crystal's structure and ground state.", "The magnetic order is undecided, since the states that were compared may fill their orbitals differently.", "A distortion to a lower symmetry strains the crystal by up to 0.3% and shifts atoms by up to 0.01 Å, which is averaged out in the structure that is given."]}, "run_times": {"this_property": ["HSE06 single point with band energies (14 atoms, 3×3×3 k-mesh, bands at 8 k-points, spin-polarised): 59 s on 16 vCPUs (AMD EPYC).", "r²SCAN single point with independent-particle optics, 2 runs (14 atoms, 432 k-points, spin-polarised): 2.0 min (1 k-point for the optics, 47 empty bands) and 10 min (75 empty bands) on 16 vCPUs (AMD EPYC).", "Together these used 3.6 vCPU-hours."]}}